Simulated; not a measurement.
{"series": "Ru adatoms on faces of Pd", "what_changes": "the face", "about": "These values are gathered from the members' own records, and the series may have further members that aren't given here. A pair of members is compared in the methods that have both. The methods disagree on it if two put it in opposite orders, each by more than any stated margin, and it's otherwise too close to tell if one is within that margin. Signs are counted likewise. A percentage is null where the mean size is within the margin. Agreement between methods doesn't show that they're right.", "quantities": [{"quantity": "barrier for hopping, in the easiest direction, in eV", "methods_and_checks": ["Plane-wave PAW in the DFT code. Sites and paths were searched on a learned potential that was corrected to each member's first method, and were converged in every semilocal one, while any hybrid's values are single points. A barrier for hopping is the highest saddle on the lowest route that was found from the adatom's lowest site to a copy of it, less that site's energy. On flat faces, mostly of metals, r²SCAN+rVV10's barriers have a median error of 26% against 87 measurements, which misses our mark of 20%."], "members": [{"member": "Pd(100)", "note": "Its own record lists a doubt.", "PBEsol": 1.212, "r²SCAN+rVV10": 1.143, "RPBE": 1.024}, {"member": "Pd(111)", "note": "Its own record lists a doubt.", "PBEsol": 0.098, "r²SCAN+rVV10": 0.112, "RPBE": 0.11}], "agreement": {"margin": 0.02, "all methods": {"on_each_member's_sign": {"agree": 2, "disagree": 0}, "on_each_pair's_order": {"agree": 1, "disagree": 0}}, "r²SCAN+rVV10 against PBEsol": {"on_each_member's_sign": {"agree": 2, "disagree": 0}, "on_each_pair's_order": {"agree": 1, "disagree": 0}, "mean_difference": -0.0275, "mean_absolute_difference_as_percent_of_the_mean_size": 6.3, "mean_absolute_difference_in_changes_between_members_as_percent_of_their_mean_size": 7.5}, "RPBE against PBEsol": {"on_each_member's_sign": {"agree": 2, "disagree": 0}, "on_each_pair's_order": {"agree": 1, "disagree": 0}, "mean_difference": -0.088, "mean_absolute_difference_as_percent_of_the_mean_size": 15.3, "mean_absolute_difference_in_changes_between_members_as_percent_of_their_mean_size": 18.0}}}, {"quantity": "adsorption energy, in eV", "methods_and_checks": ["Plane-wave PAW in the DFT code. Sites and paths were searched on a learned potential that was corrected to each member's first method, and were converged in every semilocal one, while any hybrid's values are single points. An adsorption energy is from the clean slab and the free atom, and is negative where the atom binds. Against 26 measured adsorption energies of metal atoms, nearly all on metals, r²SCAN+rVV10's median error is 26% (0.53 eV; always guessing the measured median gives 15%), and it binds too strongly in 21. That misses our mark of 10%."], "members": [{"member": "Pd(100)", "note": "Its own record lists a doubt.", "PBEsol": -5.563, "r²SCAN+rVV10": -4.987, "RPBE": -4.157}, {"member": "Pd(111)", "note": "Its own record lists a doubt.", "PBEsol": -4.787, "r²SCAN+rVV10": -4.27, "RPBE": -3.524}], "agreement": {"margin": 0.02, "all methods": {"on_each_member's_sign": {"agree": 2, "disagree": 0}, "on_each_pair's_order": {"agree": 1, "disagree": 0}}, "r²SCAN+rVV10 against PBEsol": {"on_each_member's_sign": {"agree": 2, "disagree": 0}, "on_each_pair's_order": {"agree": 1, "disagree": 0}, "mean_difference": 0.546, "mean_absolute_difference_as_percent_of_the_mean_size": 10.6, "mean_absolute_difference_in_changes_between_members_as_percent_of_their_mean_size": 7.6}, "RPBE against PBEsol": {"on_each_member's_sign": {"agree": 2, "disagree": 0}, "on_each_pair's_order": {"agree": 1, "disagree": 0}, "mean_difference": 1.33, "mean_absolute_difference_as_percent_of_the_mean_size": 25.8, "mean_absolute_difference_in_changes_between_members_as_percent_of_their_mean_size": 18.4}}}]}